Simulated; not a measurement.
{"formula": "WMoTeSe3", "space_group": "P3m1", "property": "effective masses", "method": {"name": "r²SCAN+rVV10 without spin–orbit coupling or phonons, as the bare bands' conductivity masses, averaged over each edge's carriers at 300 K", "program": "The DFT code and BoltzTraP2 26.3.1", "known_error": "In our tests against HSE06 with spin–orbit coupling, r²SCAN's mean masses were 8% off for the electrons of 12 semiconductors and 13% off for the holes of nine, which were mostly too light."}, "notes": ["A carrier's mass is the harmonic mean over directions.", "The distance to the next band is the least at one k-point, among the states within 0.1 eV of the edge.", "Spin–orbit coupling on its heavy atoms can change the masses markedly.", "Values are capped at 50 mₑ. A heavier mass is only rough, and the interpolation's noise can make it far too light.", "The remaining notes are on the crystal's structure and ground state.", "Without spin–orbit coupling, a narrow gap in r²SCAN+rVV10 of a compound of Sb, Te, Hg or Tl can be too wide as well as too narrow."], "values": {"electron_mass_mₑ": 0.77, "electron_masses_by_direction_mₑ": {"in the ab plane": 0.51, "along c": "over 50"}, "electron_density_of_states_mass_mₑ": 1.4, "effective_density_of_conduction_states_at_300_K_per_cm3": 4e+19, "conduction_bottom_at": "K", "distance_to_the_next_conduction_band_eV": 0.26, "hole_mass_mₑ": 0.94, "hole_masses_by_direction_mₑ": {"in the ab plane": 0.63, "along c": "over 50"}, "hole_density_of_states_mass_mₑ": 2.4, "effective_density_of_valence_states_at_300_K_per_cm3": 9.4e+19, "valence_top_at": "M", "distance_to_the_next_valence_band_eV": 1.1}, "structure": {"cell": {"a": 3.356, "c": 26.832}, "sites": [["W", "1a", 0, 0, 0], ["W", "1b", "1/3", "2/3", 0.2432], ["Mo", "1a", 0, 0, 0.4859], ["Mo", "1b", "1/3", "2/3", 0.7425], ["Te", "1a", 0, 0, 0.6729], ["Te", "1a", 0, 0, 0.8121], ["Se", "1a", 0, 0, 0.1819], ["Se", "1a", 0, 0, 0.3045], ["Se", "1b", "1/3", "2/3", 0.0613], ["Se", "1b", "1/3", "2/3", 0.4248], ["Se", "1b", "1/3", "2/3", 0.5471], ["Se", "1b", "1/3", "2/3", 0.9386]], "relaxed_in": "r²SCAN+rVV10", "starting_structure": "a calculated one from the Alexandria database"}, "ground_state": {"method": "r²SCAN+rVV10", "program": "dft", "energy_above_hull_meV_per_atom": 26, "magnetic_order": "none"}, "notes_on_the_results": {"notes": ["Electrons, whose edge lies at K: 0.51 mₑ in the ab plane and 220 along c, with a harmonic mean of 0.77. Their density-of-states mass, with all bands and valleys, is 1.36 mₑ. At the edge's own wavevector, the next band lies 0.26 eV higher. Among the states within 0.1 eV of the edge, that vertical distance is no smaller.", "Holes, whose edge lies at M: 0.63 mₑ in the ab plane and over 100000 along c, with a harmonic mean of 0.94. Their density-of-states mass, with all bands and valleys, is 2.42 mₑ. At the edge's own wavevector, the next band lies 1.10 eV lower. Among the states within 0.1 eV of the edge, that vertical distance is no smaller."]}, "run_times": {"this_property": ["r²SCAN+rVV10 single point with band energies, 5 runs (12 atoms, 144 k-points): from 13 s (bands at 38 k-points) to 45 s (bands at 320 k-points) on 16 vCPUs (AMD EPYC), summing to 2.2 min.", "r²SCAN+rVV10 single point with band energies (12 atoms, 144 k-points, bands at 2 k-points): 18 s on 4 vCPUs (AMD EPYC).", "BoltzTraP2, band interpolation and Boltzmann transport (12 atoms, 5 bands, 237 irreducible k-points): 6 s on 4 vCPUs (AMD EPYC).", "Together these used 37 vCPU-minutes."]}}